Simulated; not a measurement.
{"formula": "Nb4Mo3Rh", "space_group": "Pmmm", "property": "optical response and colour of a metal", "method": {"name": "r²SCAN", "program": "dft", "known_error": "In our tests on 21 metals, its reflectance near 633 nm missed the measured one by 4 percentage points in the median, but by 19 to 28 in copper, TiN and AuAl₂, and in an earlier test by 38 in VN."}, "notes": ["The spectrum is that of independent particles, without local fields or spin–orbit coupling. The free electrons' damping isn't calculated, but taken as 0.1 eV. The transitions between bands are smeared by 0.1 eV, and their lifetimes, which would smooth peaks and dips, are left out.", "A reflectance is a flat surface's at normal incidence, and the colour is that of its mirror reflection in daylight. They and ε are means over polarisations. The film is free-standing and has that mean ε, and the sunlight is AM1.5G. The sphere is far smaller than the wavelength, and a value for a range is a mean over photon energy.", "The lowest plasmon is taken as the first energy at which ε₁ rises through zero with an ε₂ under 2, or under 5 if that zero is sharp. The strongest peak of energy loss can lie far higher. Over 8 eV ε₁ often grazes zero, so the plasmon can be many eV wide, and another zero could have counted. Its energy hasn't been tested against measurement."], "values": {"unscreened_plasma_energy_of_free_electrons_eV": 5.01, "least_unscreened_plasma_energy_over_polarisations_eV": 4.49, "polarisation_of_plasmon_and_onset": "along a", "lowest_plasmon_eV": 11.29, "interband_onset_eV": null, "reflectance_percent": {"450 nm": 56, "550 nm": 64, "633 nm": 70, "650 nm": 71}, "permittivity_at_633_nm": {"ε1": -15, "ε2": 35}, "interband_ε2": {"0.5 eV": 100, "0.75 eV": 62, "1 eV": 53, "1.25 eV": 54, "1.5 eV": 59, "2 eV": 32, "3 eV": 21, "5 eV": 19}, "plasmonic_quality_−ε1/ε2_at_633_nm": 0.42, "colour_CIELAB": {"L*": 84, "a*": 2, "b*": 7, "C*": 7}, "sunlight_absorbed_by_an_opaque_piece_percent": 33, "daylight_through_a_10_nm_film_percent": 15, "width_of_hyperbolic_range_eV": 0.0, "absorption_of_a_small_sphere_in_water_um2_per_um3": {"400 to 700 nm": 11, "700 to 1350 nm": 2.6}, "mean_interband_ε2_from_800_to_2500_nm": 61}, "structure": {"cell": {"a": 3.22, "b": 4.545, "c": 9.021}, "sites": [["Nb", "1a", 0, 0, 0], ["Nb", "1c", 0, 0, 0.5], ["Nb", "2r", 0, 0.5, 0.248], ["Mo", "1f", 0.5, 0.5, 0], ["Mo", "2s", 0.5, 0, 0.2559], ["Rh", "1h", 0.5, 0.5, 0.5]], "relaxed_in": "r²SCAN", "starting_structure": "a calculated one from the Alexandria database"}, "ground_state": {"method": "r²SCAN", "program": "dft", "energy_above_hull_meV_per_atom": 11, "magnetic_order": "none"}, "notes_on_the_results": {"notes": ["The free electrons' plasma energy is 5.01 eV (5.3 along a, 5.2 along b and 4.5 along c). The plasmon is given for light polarised along a, where the crystal conducts best. That polarisation's ε₁ first rises through zero at 1.17 eV, but with an ε₂ of 55 that is too damped to count as a plasmon. The lowest zero that is sharp, or has little loss, is the plasmon at 11.29 eV.", "For light polarised along a, the ε₂ of the transitions between bands is already over 1 at 0.3 eV, the lowest energy that is looked at, so no onset is given. A clear window, in which it stays under 1 just above the plasmon, is looked for only where the plasmon lies under 5 eV.", "At 633 nm, depending on the polarisation, it reflects 72% along a, 69% along b and 70% along c, a contrast of 3 points.", "The absorption of a small sphere of it in water has no strong, clear peak between 0.5 and 5 eV, but rises to 27 μm² per μm³ by 5 eV. The sphere's plasmon needs ε₁ near −3.5 and a small ε₂.", "From 2.77 eV to 3.66 eV, ε₁ is negative for one polarisation and positive for another, and that is the widest of several such stretches. But to count as hyperbolic it has to be larger in size than ε₂ in both, and no such range is 0.05 eV wide. Within that stretch it comes nearest at 2.96 eV, where ε is −3.4 + 19i along a, 1.6 + 21i along b and 1.0 + 21i along c."]}, "run_times": {"this_property": ["r²SCAN single point with independent-particle optics (8 atoms, 440 k-points, 220-point k-mesh for the optics, 138 bands, k·p interpolation between the k-points): 1.8 min on 4 vCPUs (AMD EPYC)."]}}